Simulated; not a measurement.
{"formula": "K2SrCu(NO2)6", "space_group": "Fmmm", "property": "Bader charges", "method": {"name": "r²SCAN+U (U = 3 eV on Cu), with Bader's analysis of the density", "program": "our DFT code", "known_error": "In our tests on over 100 crystals, our DFT code's and VASP's mean charges of an element differed by 0.01 e in the median, and by about 0.3 e at most, in perchlorates, where our DFT code's match a calculation with all the electrons."}, "notes": ["Sites are numbered by element in the order of the structure's list, and are given only where an element's atoms differ by 0.05 e or more.", "A Bader charge is not an oxidation state: in a salt it's usually smaller, and in an alloy it also counts how the atoms share the space.", "Our own script averages the atoms' charges, and gives any maximum of the density on a bond between two like atoms of a non-metal or metalloid to those atoms.", "The remaining notes are on the crystal's structure and ground state.", "In our tests on ten oxides and oxychlorides of divalent Cu, the gap in r²SCAN with a U missed measured ones by 0.4 eV on average, and was from 1.0 too narrow to 0.4 too wide.", "r²SCAN+U can choose the wrong magnetic order, or give one to a crystal that really has none."], "values": {"mean_charges_e": {"K": 0.92, "Sr": 1.67, "Cu": 1.08, "N": 0.47, "O": -0.62}, "charges_of_unlike_sites_e": {"O1": -0.65, "O2": -0.6, "O3": -0.6}, "mean_basin_volumes_Å3": {"K": 20.9, "Sr": 15.8, "Cu": 9.8, "N": 8.2, "O": 14.9}}, "structure": {"cell": {"a": 10.387, "b": 10.422, "c": 10.905}, "sites": [["K", "8f", 0.25, 0.25, 0.25], ["Sr", "4a", 0, 0, 0], ["Cu", "4b", 0, 0, 0.5], ["N", "8g", 0.3035, 0, 0], ["N", "8h", 0, 0.3035, 0], ["N", "8i", 0, 0, 0.2876], ["O", "16m", 0, 0.102, 0.2268], ["O", "16n", 0.2418, 0, 0.0977], ["O", "16o", 0.1026, 0.242, 0]], "relaxed_in": "r²SCAN+U (U = 3 eV on Cu)", "starting_structure": "a measured one from the Crystallography Open Database"}, "ground_state": {"method": "r²SCAN+U", "program": "our DFT code", "energy_above_hull_meV_per_atom": 139, "magnetic_order": "antiferromagnetic"}, "notes_on_the_results": {"notes": ["The remaining notes are on the crystal's structure and ground state.", "The spins lie 7.4 Å or more apart and hardly couple, so they would be paramagnetic at all but the lowest temperatures."]}, "run_times": {"this_property": ["Our DFT code, r²SCAN+U single point with Bader charges (44 atoms, 64 k-points, spin-polarised): 43 s on 16 vCPUs (AMD EPYC)."]}}